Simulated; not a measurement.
{"property": "XPS core-level shifts at a defect", "host": "zinc-blende ZnSe", "formula": "ZnSe", "space_group": "F-43m", "defect": "Ge on a site of Zn", "symbol": "Ge_Zn(+2)", "charge": 2, "series": ["Core-level shifts of Ge in zinc-blende ZnSe", "Core-level shifts of the host's atoms around a guest on a site of Zn in zinc-blende ZnSe"], "method": "Every value is calculated by DFT, and not measured, in the plane-wave PAW program VASP 6.6.1. The cell has 216 sites, on a lattice from r²SCAN in our DFT code, with one mean-value k-point, a cutoff of 410 eV, a finer grid for the density than usual and the PAW files Ge_d_GW, Se_GW and Zn. The start is the lowest state of this charge in an earlier search of many sites, shapes and spins, in r²SCAN and HSE06. Its relaxation is in the meta-GGA r²SCAN, as a closed shell. That state's bonds, charges and core levels are used to choose at most three atoms, within 5.5 Å of the defect. On that structure, r²SCAN, the screened hybrid HSE06 and the GGA PBEsol give each one's binding energy as the difference of two total energies (ΔSCF), without and with a whole core hole. Its electron leaves the cell, the valence electrons relax, and the atoms and the other core electrons are held. The hole has no spin, and there is no spin–orbit coupling. Such an energy holds a constant of the PAW file, so only its shift is given, from a reference in the same supercell. Our own code aligns each cell with the perfect one by its far atoms' core levels, and takes out the potential of a charged defect's images, as Kumagai and Oba's point charges (Phys. Rev. B 89, 195205) in the crystal's calculated static permittivity. Bader charges are from critic2, with the smooth valence density summed in the whole density's basins, so they can differ from all-electron ones. The warm-ups start from neutral atoms' density, which in a charged cell draws a harmless warning from VASP's mixer (BRMIX).", "definitions": "A positive shift is to a higher binding energy. It's that between two peaks of one sample, with one Fermi level, in the limit of few defects. A defect that moves the Fermi level also moves all the peaks together, which isn't counted. A charged defect's own potential is counted, with no screening by free carriers or by a nearby defect of the other sign. The initial-state part is from the Kohn–Sham core level in the ground state, and the screening part is the rest, which is negative where the electrons screen the hole better than at the reference. The final state is the one that an SCF with a closed shell reached, and there are no satellites, widths or intensities. Few atoms lie beside a dilute defect, so a shift doesn't show that its peak could be seen. A small v is a vacancy.", "lab_check": "This method missed its lab check, whose mark was a mean miss of 25%. On 36 shifts of a host's atom with one or two known bonds changed, r²SCAN's mean miss was 0.63 eV, or 56% of the measured shifts' mean size (59% in HSE06 and 52% in PBEsol). Of the 34 that were measured at 0.3 eV or more, it gave 33 the right sign and 1 almost no shift, but it gave the smaller shift of Si–H in silicon the wrong sign. All are lines of O, C, Si, Ge or As, so no metal's line was checked, and none was measured at a lone defect in a bulk crystal. They are of the same bond at a surface, at an interface or in a film, where its strain, screening and charge differ. Our shift was too large in 13 of the 14 where our defect was charged (mostly O–H), and too small in 15 of the 22 where it was neutral. On 6 shifts between two forms of a guest, mostly in heavily doped or implanted samples, r²SCAN's mean miss was 2.55 eV (89%), with every sign right. Most of that miss is from two shifts in SiO₂ between forms of opposite charge, which it made about 2.5 times too large.", "known_error": "In our tests in r²SCAN, a cell about twice as large moved 35 shifts at 16 charged defects by a mean 0.02 eV (1.5% of their mean size) and at most 0.08, and 12 shifts at 6 neutral ones by a mean 0.04 eV (6%) and at most 0.15, at a deep defect in silicon. A cutoff of 600 eV with harder PAW files for the light elements moved 20 shifts by a mean 0.01 eV (0.7%). Like atoms' core levels in the perfect cells differ by up to 0.04 eV, and mostly by under 0.01, so a shift of under 0.1 eV means little. Searching 47 defects again, with three times the random moves, found a state that was over 0.1 eV lower at 5 of their 154 stable charges (3%), all in oxides.", "lines": [{"line": "Ge 2p", "atom": "Ge1", "which": "the defect's own Ge", "neighbours_in_r²SCAN": "4 Se at 2.41 Å", "Bader_charge_in_r²SCAN_e": 0.99, "against": "the line of Ge_Zn(0) in the same crystal", "note": "With the hole the lowest empty level lies only 0.10 eV in r²SCAN and 0.03 eV in PBEsol above the highest filled one, at this k-point, and the far atoms feel only part of the charge that they do of a hole in the perfect crystal (73% in r²SCAN and 62% in PBEsol). So some charge may have fallen towards that hole, or another final state may lie close by, and this shift is less sure.", "shift_eV": {"r²SCAN": 2.15, "HSE06": 2.15, "PBEsol": 1.94}, "agreement_between_methods": "The three methods agree on the sign. They span 0.21 eV, or 10% of their mean size.", "parts_in_r²SCAN_eV": {"initial_state": 2.38, "screening": -0.23}, "alignment_and_images_included_in_r²SCAN_eV": 0.49, "reference_sites_in_r²SCAN": [{"neighbours": "4 Se at 2.67 Å", "Bader_charge_e": 0.74}]}, {"line": "Se 3d", "atom": "Se5", "which": "the Se whose bonds the defect changes most, or one of several such, which is on or near a site of its own, 2.4 Å from the nearest part of the defect", "neighbours_in_r²SCAN": "1 Ge at 2.41 Å and 3 Zn at 2.57 Å", "Bader_charge_in_r²SCAN_e": -0.68, "against": "the line of Se in the perfect crystal", "shift_eV": {"r²SCAN": 1.33, "HSE06": 1.4, "PBEsol": 1.2}, "agreement_between_methods": "The three methods agree on the sign. They span 0.20 eV, or 15% of their mean size.", "parts_in_r²SCAN_eV": {"initial_state": 1.51, "screening": -0.18}, "alignment_and_images_included_in_r²SCAN_eV": 0.5, "reference_sites_in_r²SCAN": [{"neighbours": "4 Zn at 2.45 Å", "Bader_charge_e": -0.81}]}, {"line": "Zn 2p", "atom": "Zn14", "which": "of the Zn at and around the defect, the one with the largest initial-state shift, which is on or near a site of its own, 4.1 Å from the nearest part of the defect", "neighbours_in_r²SCAN": "4 Se at 2.42 to 2.57 Å", "Bader_charge_in_r²SCAN_e": 0.81, "against": "the line of Zn in the perfect crystal", "shift_eV": {"r²SCAN": 0.75, "HSE06": 0.77, "PBEsol": 0.7}, "agreement_between_methods": "The three methods agree on the sign. They span 0.07 eV, or 9% of their mean size.", "parts_in_r²SCAN_eV": {"initial_state": 0.76, "screening": -0.01}, "alignment_and_images_included_in_r²SCAN_eV": 0.48, "reference_sites_in_r²SCAN": [{"neighbours": "4 Se at 2.45 Å", "Bader_charge_e": 0.81}]}], "structure_in_r²SCAN": {"shape": "One Ge lies on a 4-fold site of Zn, with 4 Se at 2.41 Å.", "largest_force_eV_per_Å": 0.03, "triplet_above_the_closed_shell_at_this_structure_and_k_point_eV": 1.55, "nearest_and_most_shifted_atoms": {"columns": "atom, x, y and z (Å from the defect's middle), Bader charge (e), and initial-state shift (eV; Ge 2p, Se 3d and Zn 2p) from its own site in the perfect crystal, or for one of the defect's own atoms from its reference", "rows": ["Ge1 0.000 0.000 0.000 +0.99 +2.38", "Se2 -1.391 -1.390 1.391 -0.68 +1.51", "Se3 1.392 1.393 1.389 -0.68 +1.50", "Se4 -1.389 1.393 -1.392 -0.68 +1.51", "Se5 1.393 -1.389 -1.393 -0.68 +1.51", "Zn6 2.881 -2.881 0.079 +0.81 +0.76", "Zn7 -0.078 -2.882 -2.884 +0.81 +0.76", "Zn8 -2.882 0.079 2.884 +0.81 +0.76", "Zn9 2.883 2.884 -0.077 +0.81 +0.76", "Zn10 0.080 2.886 -2.881 +0.81 +0.76", "Zn11 -2.883 2.884 0.080 +0.81 +0.76", "Zn12 0.078 -2.883 2.885 +0.81 +0.76", "Zn13 -2.883 -0.078 -2.885 +0.81 +0.76", "Zn14 -2.885 -2.883 -0.080 +0.81 +0.76", "Zn15 2.885 -0.079 2.884 +0.81 +0.76", "Zn16 2.888 0.080 -2.882 +0.81 +0.76"]}, "references": {"Ge_Zn(0)": "One Ge lies on a 4-fold site of Zn, with 4 Se at 2.67 Å."}, "primitive_cell_Å": ["2.8333 -2.8333 0.0000", "-2.8333 0.0000 -2.8333", "2.8333 2.8333 0.0000"], "supercell_matrix": [[-3, 0, 3], [-3, 0, -3], [-3, -6, -3]], "nearest_image_Å": 17}, "run_times": ["r²SCAN relaxation in VASP, with core levels and a triplet's single point, 2 runs (216 atoms): 3,306 to 3,378 s each on 16 vCPUs (AMD EPYC).", "r²SCAN relaxation of the perfect cell in VASP, with core levels (216 atoms): 1,062 s on 16 vCPUs (Intel Xeon).", "r²SCAN single point in VASP, and its Bader charges in critic2, 3 runs (216 atoms): 980 to 2,651 s each on 16 vCPUs (AMD EPYC).", "r²SCAN single points without a core hole and with each, in VASP, from a semilocal warm-up, 4 runs (216 atoms): 1,565 to 4,666 s each on 16 vCPUs (Intel Xeon).", "HSE06 single point without a core hole, in VASP, from a semilocal warm-up, 3 runs (216 atoms): 6,850 to 8,204 s each on 16 vCPUs (Intel Xeon).", "HSE06 single point with a core hole, in VASP, from a semilocal warm-up, 6 runs (216 atoms): 5,053 to 8,239 s each on 16 vCPUs (AMD EPYC, Intel Xeon).", "PBEsol single points without a core hole and with each, in VASP, from a semilocal warm-up, 4 runs (216 atoms): 1,036 to 3,761 s each on 16 vCPUs (AMD EPYC, Intel Xeon).", "PBEsol single point without a core hole, in VASP, from a semilocal warm-up (216 atoms): 581 s on 16 vCPUs (Intel Xeon)."]}